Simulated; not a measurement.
{"formula": "SrNb2F11", "space_group": "Ibam", "property": "shifts of the vibrations at Γ with pressure", "method": {"name": "harmonic modes at Γ, from force constants by displacements in r²SCAN, in cells with 2% less and more volume, with the shape and atoms relaxed, in the same magnetic order", "program": "The DFT code, with our own scripts for the modes and their slopes", "known_error": "In our only test on a metal, Sb, the slope was nearly twice the measured one, while in 14 insulators without moments, half of 62 measured slopes, all under 10 cm⁻¹ per GPa, were met within 0.4."}, "notes": ["A Grüneisen parameter is −d ln ν/d ln V, and a slope is that times the frequency over the bulk modulus, both at zero pressure and 0 K.", "A line whose frequency is imaginary or zero is given no shift.", "Under 50 cm⁻¹ neither a Grüneisen parameter nor a slope counts as a value, since a small error in the forces can change them much.", "In our tests, two codes' Grüneisen parameters differed by up to 0.15 for lines above 170 cm⁻¹, and mostly by up to 0.4 for those from 90 to 150, and none under 90 was compared. For a line near 90 cm⁻¹ that pressure softens fast, they were −5.9 and −4.4.", "In our tests on 20 non-magnetic metals in r²SCAN, 1.5 times the k-points along each axis changed the highest line's Grüneisen parameter by 3% or less in 18, and by 10 and 14% in the other two.", "A negative frequency is an imaginary one.", "The k-points can move a metal's low modes far: in our tests a denser mesh raised one by half in one metal, and made a large imaginary one real in another.", "The remaining notes are on the crystal's structure and ground state.", "Without a U, r²SCAN can turn an insulating oxide or halide with moments into a metal.", "r²SCAN can give a metal moments that are too large, or that the real one lacks, and can choose the wrong order."], "caution": "Some of these results are doubtful; see the notes after them.", "values": {"highest_mode_slope_cm-1_per_GPa": 8.0, "highest_mode_gruneisen_parameter": 0.7, "least_gruneisen_parameter_of_modes_from_50_cm-1": -6.8, "modes": [{"frequency_cm-1": -43, "symmetry": "B1u", "allowed_in": "infrared", "gruneisen_parameter": null, "slope_cm-1_per_GPa": null, "kinetic_energy_and_motion": "F 100%"}, {"frequency_cm-1": -39, "symmetry": "B3g", "allowed_in": "Raman", "gruneisen_parameter": null, "slope_cm-1_per_GPa": null, "kinetic_energy_and_motion": "F 98%"}, {"frequency_cm-1": 2, "symmetry": "B2g", "allowed_in": "Raman", "gruneisen_parameter": null, "slope_cm-1_per_GPa": null, "kinetic_energy_and_motion": "F 62%, Nb 26%"}, {"frequency_cm-1": 37, "symmetry": "Au", "allowed_in": "neither Raman nor infrared", "gruneisen_parameter": null, "slope_cm-1_per_GPa": null, "kinetic_energy_and_motion": "F 93%"}, {"frequency_cm-1": 66, "symmetry": "B1u", "allowed_in": "infrared", "gruneisen_parameter": -6.8, "slope_cm-1_per_GPa": -8.0, "kinetic_energy_and_motion": "F 96%"}, {"frequency_cm-1": 72, "symmetry": "B2g", "allowed_in": "Raman", "gruneisen_parameter": -1.1, "slope_cm-1_per_GPa": -1.4, "kinetic_energy_and_motion": "F 85%"}, {"frequency_cm-1": 77, "symmetry": "B3g", "allowed_in": "Raman", "gruneisen_parameter": -3.4, "slope_cm-1_per_GPa": -4.7, "kinetic_energy_and_motion": "F 94%"}, {"frequency_cm-1": 84, "symmetry": "Ag", "allowed_in": "Raman", "gruneisen_parameter": 1.9, "slope_cm-1_per_GPa": 2.9, "kinetic_energy_and_motion": "F 71%, Nb 29%"}, {"frequency_cm-1": 88, "symmetry": "Au", "allowed_in": "neither Raman nor infrared", "gruneisen_parameter": -2.6, "slope_cm-1_per_GPa": -4.0, "kinetic_energy_and_motion": "F 99%"}, {"frequency_cm-1": 90, "symmetry": "B3u", "allowed_in": "infrared", "gruneisen_parameter": -1.9, "slope_cm-1_per_GPa": -3.0, "kinetic_energy_and_motion": "F 82%"}, {"frequency_cm-1": 94, "symmetry": "B2u", "allowed_in": "infrared", "gruneisen_parameter": -2.5, "slope_cm-1_per_GPa": -4.1, "kinetic_energy_and_motion": "F 91%"}, {"frequency_cm-1": 94, "symmetry": "Au", "allowed_in": "neither Raman nor infrared", "gruneisen_parameter": -0.9, "slope_cm-1_per_GPa": -1.6, "kinetic_energy_and_motion": "F 91%"}, {"frequency_cm-1": 102, "symmetry": "B3u", "allowed_in": "infrared", "gruneisen_parameter": 1.2, "slope_cm-1_per_GPa": 2.1, "kinetic_energy_and_motion": "F 55%, Nb 33%"}, {"frequency_cm-1": 103, "symmetry": "Ag", "allowed_in": "Raman", "gruneisen_parameter": 0.2, "slope_cm-1_per_GPa": 0.4, "kinetic_energy_and_motion": "F 90%"}, {"frequency_cm-1": 104, "symmetry": "B3g", "allowed_in": "Raman", "gruneisen_parameter": 0.8, "slope_cm-1_per_GPa": 1.6, "kinetic_energy_and_motion": "Sr 64%, Nb 20%, F 17%"}, {"frequency_cm-1": 105, "symmetry": "B1g", "allowed_in": "Raman", "gruneisen_parameter": 0.1, "slope_cm-1_per_GPa": 0.2, "kinetic_energy_and_motion": "Sr 55%, Nb 25%, F 20%"}, {"frequency_cm-1": 128, "symmetry": "Au", "allowed_in": "neither Raman nor infrared", "gruneisen_parameter": -0.6, "slope_cm-1_per_GPa": -1.4, "kinetic_energy_and_motion": "F 82%, Nb 18%"}, {"frequency_cm-1": 131, "symmetry": "B2g", "allowed_in": "Raman", "gruneisen_parameter": 1.5, "slope_cm-1_per_GPa": 3.5, "kinetic_energy_and_motion": "Sr 65%, F 35%"}, {"frequency_cm-1": 133, "symmetry": "B3g", "allowed_in": "Raman", "gruneisen_parameter": 0.4, "slope_cm-1_per_GPa": 1.0, "kinetic_energy_and_motion": "F 70%, Sr 16%"}, {"frequency_cm-1": 134, "symmetry": "B1g", "allowed_in": "Raman", "gruneisen_parameter": -0.2, "slope_cm-1_per_GPa": -0.4, "kinetic_energy_and_motion": "F 89%"}, {"frequency_cm-1": 141, "symmetry": "B1u", "allowed_in": "infrared", "gruneisen_parameter": 1.3, "slope_cm-1_per_GPa": 3.3, "kinetic_energy_and_motion": "Sr 65%, F 35%"}, {"frequency_cm-1": 143, "symmetry": "B3u", "allowed_in": "infrared", "gruneisen_parameter": 2.1, "slope_cm-1_per_GPa": 5.3, "kinetic_energy_and_motion": "F 59%, Sr 27%"}, {"frequency_cm-1": 153, "symmetry": "B2u", "allowed_in": "infrared", "gruneisen_parameter": 2.7, "slope_cm-1_per_GPa": 7.4, "kinetic_energy_and_motion": "Sr 59%, F 32%"}, {"frequency_cm-1": 158, "symmetry": "B2u", "allowed_in": "infrared", "gruneisen_parameter": 2.3, "slope_cm-1_per_GPa": 6.4, "kinetic_energy_and_motion": "F 95%"}, {"frequency_cm-1": 164, "symmetry": "B1g", "allowed_in": "Raman", "gruneisen_parameter": 1.2, "slope_cm-1_per_GPa": 3.7, "kinetic_energy_and_motion": "F 58%, Nb 22%, Sr 20%"}, {"frequency_cm-1": 176, "symmetry": "B3u", "allowed_in": "infrared", "gruneisen_parameter": 2.04, "slope_cm-1_per_GPa": 6.4, "kinetic_energy_and_motion": "F 67%, Sr 19%"}, {"frequency_cm-1": 186, "symmetry": "Ag", "allowed_in": "Raman", "gruneisen_parameter": 0.45, "slope_cm-1_per_GPa": 1.5, "kinetic_energy_and_motion": "F 75%, Nb 25%"}, {"frequency_cm-1": 187, "symmetry": "B2g", "allowed_in": "Raman", "gruneisen_parameter": 0.24, "slope_cm-1_per_GPa": 0.8, "kinetic_energy_and_motion": "F 93%"}, {"frequency_cm-1": 190, "symmetry": "B2u", "allowed_in": "infrared", "gruneisen_parameter": 1.83, "slope_cm-1_per_GPa": 6.2, "kinetic_energy_and_motion": "F 74%"}, {"frequency_cm-1": 198, "symmetry": "B1u", "allowed_in": "infrared", "gruneisen_parameter": 0.41, "slope_cm-1_per_GPa": 1.4, "kinetic_energy_and_motion": "F 86%"}, {"frequency_cm-1": 199, "symmetry": "B1g", "allowed_in": "Raman", "gruneisen_parameter": 0.66, "slope_cm-1_per_GPa": 2.3, "kinetic_energy_and_motion": "F 79%"}, {"frequency_cm-1": 212, "symmetry": "B3u", "allowed_in": "infrared", "gruneisen_parameter": 0.58, "slope_cm-1_per_GPa": 2.2, "kinetic_energy_and_motion": "F 56%, Nb 34%"}, {"frequency_cm-1": 213, "symmetry": "Ag", "allowed_in": "Raman", "gruneisen_parameter": 0.28, "slope_cm-1_per_GPa": 1.1, "kinetic_energy_and_motion": "F 53%, Nb 47%"}, {"frequency_cm-1": 218, "symmetry": "B3g", "allowed_in": "Raman", "gruneisen_parameter": 0.33, "slope_cm-1_per_GPa": 1.3, "kinetic_energy_and_motion": "F 97%"}, {"frequency_cm-1": 220, "symmetry": "Au", "allowed_in": "neither Raman nor infrared", "gruneisen_parameter": 0.17, "slope_cm-1_per_GPa": 0.7, "kinetic_energy_and_motion": "F 72%, Nb 28%"}, {"frequency_cm-1": 222, "symmetry": "B1g", "allowed_in": "Raman", "gruneisen_parameter": 0.46, "slope_cm-1_per_GPa": 1.8, "kinetic_energy_and_motion": "F 94%"}, {"frequency_cm-1": 223, "symmetry": "B2g", "allowed_in": "Raman", "gruneisen_parameter": 0.61, "slope_cm-1_per_GPa": 2.4, "kinetic_energy_and_motion": "F 92%"}, {"frequency_cm-1": 224, "symmetry": "B2u", "allowed_in": "infrared", "gruneisen_parameter": 0.73, "slope_cm-1_per_GPa": 2.9, "kinetic_energy_and_motion": "F 81%, Nb 16%"}, {"frequency_cm-1": 230, "symmetry": "B3u", "allowed_in": "infrared", "gruneisen_parameter": 0.8, "slope_cm-1_per_GPa": 3.3, "kinetic_energy_and_motion": "F 83%, Nb 15%"}, {"frequency_cm-1": 240, "symmetry": "B1u", "allowed_in": "infrared", "gruneisen_parameter": 0.18, "slope_cm-1_per_GPa": 0.8, "kinetic_energy_and_motion": "F 91%"}, {"frequency_cm-1": 243, "symmetry": "B3g", "allowed_in": "Raman", "gruneisen_parameter": 1.38, "slope_cm-1_per_GPa": 6.0, "kinetic_energy_and_motion": "F 51%, Nb 32%, Sr 17%"}, {"frequency_cm-1": 250, "symmetry": "B2u", "allowed_in": "infrared", "gruneisen_parameter": 1.15, "slope_cm-1_per_GPa": 5.2, "kinetic_energy_and_motion": "F 65%, Nb 35%"}, {"frequency_cm-1": 259, "symmetry": "B2g", "allowed_in": "Raman", "gruneisen_parameter": 0.64, "slope_cm-1_per_GPa": 3.0, "kinetic_energy_and_motion": "F 81%"}, {"frequency_cm-1": 263, "symmetry": "Ag", "allowed_in": "Raman", "gruneisen_parameter": 0.47, "slope_cm-1_per_GPa": 2.2, "kinetic_energy_and_motion": "F 66%, Nb 34%"}, {"frequency_cm-1": 272, "symmetry": "B3u", "allowed_in": "infrared", "gruneisen_parameter": 0.86, "slope_cm-1_per_GPa": 4.2, "kinetic_energy_and_motion": "F 93%"}, {"frequency_cm-1": 278, "symmetry": "B1g", "allowed_in": "Raman", "gruneisen_parameter": 0.9, "slope_cm-1_per_GPa": 4.5, "kinetic_energy_and_motion": "F 65%, Nb 29%"}, {"frequency_cm-1": 285, "symmetry": "Ag", "allowed_in": "Raman", "gruneisen_parameter": 0.62, "slope_cm-1_per_GPa": 3.2, "kinetic_energy_and_motion": "F 77%, Nb 23%"}, {"frequency_cm-1": 290, "symmetry": "B2u", "allowed_in": "infrared", "gruneisen_parameter": 0.62, "slope_cm-1_per_GPa": 3.2, "kinetic_energy_and_motion": "F 74%, Nb 23%"}, {"frequency_cm-1": 291, "symmetry": "B1u", "allowed_in": "infrared", "gruneisen_parameter": 0.16, "slope_cm-1_per_GPa": 0.8, "kinetic_energy_and_motion": "F 100%"}, {"frequency_cm-1": 296, "symmetry": "Au", "allowed_in": "neither Raman nor infrared", "gruneisen_parameter": 0.57, "slope_cm-1_per_GPa": 3.0, "kinetic_energy_and_motion": "F 90%"}, {"frequency_cm-1": 311, "symmetry": "B2g", "allowed_in": "Raman", "gruneisen_parameter": 0.17, "slope_cm-1_per_GPa": 0.9, "kinetic_energy_and_motion": "F 82%"}, {"frequency_cm-1": 313, "symmetry": "B1u", "allowed_in": "infrared", "gruneisen_parameter": 0.33, "slope_cm-1_per_GPa": 1.9, "kinetic_energy_and_motion": "F 77%, Nb 20%"}, {"frequency_cm-1": 325, "symmetry": "B1g", "allowed_in": "Raman", "gruneisen_parameter": 0.1, "slope_cm-1_per_GPa": 0.6, "kinetic_energy_and_motion": "F 84%, Nb 16%"}, {"frequency_cm-1": 327, "symmetry": "B3g", "allowed_in": "Raman", "gruneisen_parameter": 0.11, "slope_cm-1_per_GPa": 0.7, "kinetic_energy_and_motion": "F 100%"}, {"frequency_cm-1": 338, "symmetry": "Au", "allowed_in": "neither Raman nor infrared", "gruneisen_parameter": 0.23, "slope_cm-1_per_GPa": 1.4, "kinetic_energy_and_motion": "F 100%"}, {"frequency_cm-1": 341, "symmetry": "Ag", "allowed_in": "Raman", "gruneisen_parameter": 0.13, "slope_cm-1_per_GPa": 0.8, "kinetic_energy_and_motion": "F 100%"}, {"frequency_cm-1": 362, "symmetry": "B1g", "allowed_in": "Raman", "gruneisen_parameter": 0.38, "slope_cm-1_per_GPa": 2.5, "kinetic_energy_and_motion": "F 54%, Nb 45%"}, {"frequency_cm-1": 368, "symmetry": "B2u", "allowed_in": "infrared", "gruneisen_parameter": 0.56, "slope_cm-1_per_GPa": 3.6, "kinetic_energy_and_motion": "F 97%"}, {"frequency_cm-1": 380, "symmetry": "B3u", "allowed_in": "infrared", "gruneisen_parameter": 0.28, "slope_cm-1_per_GPa": 1.9, "kinetic_energy_and_motion": "F 98%"}, {"frequency_cm-1": 394, "symmetry": "B2u", "allowed_in": "infrared", "gruneisen_parameter": 1.15, "slope_cm-1_per_GPa": 8.1, "kinetic_energy_and_motion": "F 90%; stretches Nb–F"}, {"frequency_cm-1": 423, "symmetry": "B2u", "allowed_in": "infrared", "gruneisen_parameter": 1.16, "slope_cm-1_per_GPa": 8.8, "kinetic_energy_and_motion": "F 93%; stretches Nb–F"}, {"frequency_cm-1": 424, "symmetry": "B3u", "allowed_in": "infrared", "gruneisen_parameter": 1.45, "slope_cm-1_per_GPa": 11.0, "kinetic_energy_and_motion": "F 98%; stretches Nb–F"}, {"frequency_cm-1": 426, "symmetry": "B1g", "allowed_in": "Raman", "gruneisen_parameter": 1.29, "slope_cm-1_per_GPa": 9.8, "kinetic_energy_and_motion": "F 99%; stretches Nb–F"}, {"frequency_cm-1": 446, "symmetry": "Ag", "allowed_in": "Raman", "gruneisen_parameter": 1.08, "slope_cm-1_per_GPa": 8.6, "kinetic_energy_and_motion": "F 98%; stretches Nb–F"}, {"frequency_cm-1": 457, "symmetry": "B3u", "allowed_in": "infrared", "gruneisen_parameter": 1.11, "slope_cm-1_per_GPa": 9.1, "kinetic_energy_and_motion": "F 100%; stretches Nb–F"}, {"frequency_cm-1": 480, "symmetry": "B3g", "allowed_in": "Raman", "gruneisen_parameter": 1.01, "slope_cm-1_per_GPa": 8.7, "kinetic_energy_and_motion": "F 100%; stretches Nb–F"}, {"frequency_cm-1": 483, "symmetry": "B1u", "allowed_in": "infrared", "gruneisen_parameter": 1.05, "slope_cm-1_per_GPa": 9.1, "kinetic_energy_and_motion": "F 100%; stretches Nb–F"}, {"frequency_cm-1": 486, "symmetry": "B2g", "allowed_in": "Raman", "gruneisen_parameter": 0.99, "slope_cm-1_per_GPa": 8.6, "kinetic_energy_and_motion": "F 99%; stretches Nb–F"}, {"frequency_cm-1": 514, "symmetry": "B1g", "allowed_in": "Raman", "gruneisen_parameter": 1.11, "slope_cm-1_per_GPa": 10.2, "kinetic_energy_and_motion": "F 89%; stretches Nb–F"}, {"frequency_cm-1": 516, "symmetry": "B3u", "allowed_in": "infrared", "gruneisen_parameter": 0.94, "slope_cm-1_per_GPa": 8.7, "kinetic_energy_and_motion": "F 93%; stretches Nb–F"}, {"frequency_cm-1": 517, "symmetry": "B2u", "allowed_in": "infrared", "gruneisen_parameter": 0.97, "slope_cm-1_per_GPa": 8.9, "kinetic_energy_and_motion": "F 91%; stretches Nb–F"}, {"frequency_cm-1": 525, "symmetry": "Ag", "allowed_in": "Raman", "gruneisen_parameter": 0.95, "slope_cm-1_per_GPa": 8.9, "kinetic_energy_and_motion": "F 72%, Nb 28%; stretches Nb–F"}, {"frequency_cm-1": 537, "symmetry": "Au", "allowed_in": "neither Raman nor infrared", "gruneisen_parameter": 0.86, "slope_cm-1_per_GPa": 8.3, "kinetic_energy_and_motion": "F 73%, Nb 27%; stretches Nb–F"}, {"frequency_cm-1": 552, "symmetry": "B2u", "allowed_in": "infrared", "gruneisen_parameter": 0.88, "slope_cm-1_per_GPa": 8.7, "kinetic_energy_and_motion": "F 73%, Nb 27%; stretches Nb–F"}, {"frequency_cm-1": 556, "symmetry": "B3u", "allowed_in": "infrared", "gruneisen_parameter": 0.87, "slope_cm-1_per_GPa": 8.6, "kinetic_energy_and_motion": "F 72%, Nb 27%; stretches Nb–F"}, {"frequency_cm-1": 558, "symmetry": "B1u", "allowed_in": "infrared", "gruneisen_parameter": 0.58, "slope_cm-1_per_GPa": 5.8, "kinetic_energy_and_motion": "F 73%, Nb 27%; stretches Nb–F"}, {"frequency_cm-1": 561, "symmetry": "B3g", "allowed_in": "Raman", "gruneisen_parameter": 0.78, "slope_cm-1_per_GPa": 7.8, "kinetic_energy_and_motion": "F 73%, Nb 27%; stretches Nb–F"}, {"frequency_cm-1": 561, "symmetry": "B1g", "allowed_in": "Raman", "gruneisen_parameter": 0.53, "slope_cm-1_per_GPa": 5.3, "kinetic_energy_and_motion": "F 69%, Nb 31%; stretches Nb–F"}, {"frequency_cm-1": 571, "symmetry": "Au", "allowed_in": "neither Raman nor infrared", "gruneisen_parameter": 0.93, "slope_cm-1_per_GPa": 9.4, "kinetic_energy_and_motion": "F 99%; stretches Nb–F"}, {"frequency_cm-1": 571, "symmetry": "B2g", "allowed_in": "Raman", "gruneisen_parameter": 0.8, "slope_cm-1_per_GPa": 8.2, "kinetic_energy_and_motion": "F 72%, Nb 28%; stretches Nb–F"}, {"frequency_cm-1": 641, "symmetry": "Ag", "allowed_in": "Raman", "gruneisen_parameter": 0.7, "slope_cm-1_per_GPa": 8.0, "kinetic_energy_and_motion": "F 98%; stretches Nb–F"}], "bulk_modulus_GPa": 56, "percent_change_of_axes_for_1_percent_of_volume": {"a": 0.15, "b": 0.12, "c": 0.73}}, "structure": {"cell": {"a": 7.682, "b": 10.006, "c": 11.189}, "sites": [["Sr", "4a", 0, 0, 0.25], ["Nb", "8j", 0.1315, 0.3202, 0], ["F", "4d", 0.5, 0, 0], ["F", "8j", 0.135, 0.7166, 0], ["F", "16k", 0.0971, 0.1926, 0.1284], ["F", "16k", 0.2445, 0.0764, 0.3801]], "relaxed_in": "r²SCAN", "starting_structure": "a calculated one from the Alexandria database"}, "ground_state": {"method": "r²SCAN", "program": "dft", "energy_above_hull_meV_per_atom": 29, "magnetic_order": "ferromagnetic", "kind_of_order_is_decided_in_this_method": false}, "notes_on_the_results": {"notes": ["The line at 2 cm⁻¹ would turn imaginary within the range of volume, so its slope holds only close to the relaxed crystal.", "If it's really a metal, free electrons largely hide the infrared lines.", "The lowest frequency is too near zero to tell whether the crystal would distort, since for such a vibration a real one under 54 cm⁻¹ can't be told from an imaginary one.", "Its harmonic spectrum, by frozen waves, has a mode of 43i cm⁻¹ at Γ, so the crystal may distort at 0 K, and all of this is for the undistorted structure. r²SCAN can invent an imaginary mode in a magnetic metal: in our test it gave a stable ferromagnet (hcp Co) a large one, in two programs.", "The remaining notes are on the crystal's structure and ground state.", "The magnetic order is undecided, since the lowest states are too close to rank with confidence."]}, "run_times": {"this_property": ["r²SCAN relaxation in a fixed cell, 6 runs (28 atoms, 256 k-points, spin-polarised): from 48 s (1 step) to 99 s (5 steps) on 16 vCPUs (AMD EPYC), summing to 7.8 min.", "r²SCAN finite-difference Γ-point phonons with their ground state, 3 runs (28 atoms, 256 k-points, spin-polarised): 92 min to 2.4 h each on 16 vCPUs (Intel Xeon), summing to 5.8 h.", "Together these used 95 vCPU-hours."]}}